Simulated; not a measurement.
{"material": "amorphous Ge₃₄As₃₂Te₃₄", "nominal_atomic_percent": {"As": 32.0, "Ge": 34.0, "Te": 34.0}, "how_its_cells_were_made": "A learned potential (a NEP) cooled 6 melts of about 100 atoms (starting temperature 1200 K) at 0.7 K/ps, under 0.3 GPa, and another, PET-MAD, annealed them. VASP, in r²SCAN+rVV10 without spin, then relaxed each glass's atoms and volume at 0 K. The melts were cooled under a load, which was chosen to bring six trial glasses near their measured densities. So fast a quench leaves more disorder than a real glass has, and the composition may really crystallise or unmix.", "cell": "Number 1 of 6. One cell's values scatter about the glass's.", "atoms_in_the_cell": {"As": 32, "Ge": 34, "Te": 34}, "structure": {"method": "A learned potential's quench, last relaxed in r²SCAN+rVV10 by our DFT code.", "cubic_cell_side_angstrom": 14.413, "positions_angstrom": {"As": [[4.8, 4.75, 13.58], [12.97, 9.47, 13.98], [2.33, 7.86, 4.42], [9.73, 8.04, 9.68], [6.78, 3.61, 10.01], [12.69, 8.94, 11.59], [5.43, 7.63, 1.59], [6.4, 6.48, 12.99], [9.77, 1.77, 8.54], [11.98, 12.39, 11.25], [11.82, 7.47, 0.43], [11.0, 7.18, 11.61], [1.87, 4.24, 3.86], [4.34, 1.4, 0.54], [0.02, 0.11, 13.93], [10.28, 13.03, 7.49], [11.63, 9.25, 8.61], [3.76, 12.28, 10.68], [3.56, 9.37, 7.61], [2.76, 14.21, 9.56], [2.13, 9.11, 11.53], [2.75, 13.27, 5.77], [8.41, 5.36, 13.87], [10.46, 14.21, 11.92], [13.65, 1.11, 9.46], [0.31, 7.11, 8.64], [8.12, 2.84, 13.75], [8.7, 8.01, 5.82], [1.64, 9.58, 6.03], [1.43, 5.92, 5.65], [5.05, 0.78, 12.68], [3.9, 7.58, 10.82]], "Ge": [[11.39, 1.44, 10.38], [14.11, 2.54, 1.62], [6.62, 2.15, 1.14], [11.95, 0.29, 13.82], [2.7, 7.27, 8.65], [9.69, 5.64, 5.78], [1.48, 0.68, 1.83], [6.12, 3.02, 12.36], [5.03, 13.06, 6.74], [8.56, 8.09, 3.34], [0.5, 13.5, 10.21], [5.52, 12.13, 9.0], [0.77, 8.44, 2.5], [0.26, 7.65, 10.96], [10.68, 11.38, 9.36], [5.1, 10.56, 3.84], [11.23, 2.03, 6.6], [9.61, 7.76, 13.62], [9.33, 3.88, 9.7], [10.98, 7.55, 2.76], [8.47, 11.22, 10.4], [2.81, 11.16, 4.54], [8.15, 5.82, 1.93], [10.81, 9.18, 6.26], [2.45, 10.16, 14.12], [11.29, 11.2, 13.38], [3.05, 1.44, 11.38], [4.06, 2.58, 5.89], [4.91, 13.58, 1.8], [2.45, 10.54, 9.52], [5.85, 10.07, 1.52], [3.16, 5.46, 11.86], [0.42, 2.71, 5.19], [7.27, 2.18, 5.04]], "Te": [[1.26, 11.18, 2.45], [11.37, 12.8, 1.05], [7.53, 4.32, 6.66], [3.77, 5.59, 6.88], [0.72, 5.78, 12.76], [0.16, 11.41, 8.69], [10.49, 4.95, 2.81], [5.0, 11.07, 13.72], [1.82, 1.87, 7.16], [12.9, 4.03, 6.41], [10.89, 11.64, 5.39], [11.21, 3.74, 11.54], [6.71, 9.81, 9.12], [14.26, 5.03, 2.39], [5.69, 7.94, 4.17], [12.68, 8.0, 4.74], [7.48, 14.36, 2.16], [6.39, 4.08, 2.92], [11.77, 2.65, 0.45], [9.82, 1.24, 4.57], [8.41, 10.39, 2.06], [0.8, 12.41, 12.64], [12.72, 14.25, 7.29], [8.72, 10.56, 12.97], [5.78, 1.08, 7.44], [6.8, 11.99, 5.15], [13.79, 0.76, 3.71], [7.45, 13.62, 9.99], [0.75, 2.14, 12.44], [10.54, 5.9, 8.38], [3.62, 0.53, 3.94], [2.93, 7.6, 0.74], [3.34, 3.64, 9.97], [6.71, 6.16, 10.32]]}}, "density": {"method": "The volume that VASP's r²SCAN+rVV10 gave after the learned potential's quench.", "known_error": "It was about 4% under the measured density in 32 chalcogenide glasses and films.", "g_per_cm3": 5.11}, "thermal_conductivity": {"method": "Calculated by the harmonic theory of Allen and Feldman, in r²SCAN+rVV10 without spin, by our plane-wave PAW DFT code. That relaxed the cell's atoms again at its volume, to 0.003 eV/Å, and found its force constants by perturbation theory, at 300 eV and Γ. They were interpolated to 4×4×4 wavevectors, with the long-ranged forces of the Born charges. A mode's diffusivity sums its couplings to the others by the heat flux, and we gave that sum's delta function a Gaussian's standard deviation of 0.39 meV, which is four spacings of the lower half of the modes. The modes have Bose–Einstein statistics, and the structure is frozen at every temperature. Anharmonicity, the long free paths of sound waves, any electrons' heat and a film's interfaces are left out.", "known_error": "It usually reads low, and it failed its check on changes. For about 35 chalcogenide glasses and films at room temperature, it gave a median of about 0.75 of the measured value, and 0.6 to 1.15 for eight in ten. Most bulk selenides read about 0.7, as did Ge₂Sb₂Te₅, the best-measured film, while one laboratory's films and two Te-rich glasses mostly read high. It followed the changes among bulk Ge–Ga–Se glasses, but among like tellurides it did worse than assuming none. Other temperatures are unchecked, and many such glasses soften or crystallise below 600 K.", "at_300_k_w_per_m_k": 0.146, "along_x_y_and_z_at_300_k_w_per_m_k": [0.122, 0.151, 0.166], "by_temperature_w_per_m_k": {"100 K": 0.132, "150 K": 0.14, "200 K": 0.143, "250 K": 0.145, "300 K": 0.146, "400 K": 0.147, "500 K": 0.147, "600 K": 0.148}}, "dielectric_response": {"method": "Perturbation theory in r²SCAN+rVV10 by our DFT code, on one shifted k-point, with the ions' part from the harmonic modes at Γ. One soft mode can dominate that part in a cell.", "known_error": "These weren't checked against measurements, and defect levels in a quenched cell's gap can inflate them. In 99 chalcogenide cells the electronic constant was a median 6% above that of a method in VASP, and the static one 9%. In this cell, the program warned that the k-points may be too few for this response.", "electronic_dielectric_constant": 15.7, "static_dielectric_constant": 22.6, "mean_born_charges_e": {"As": -0.45, "Ge": 1.86, "Te": -1.44}}, "run_times": ["r²SCAN+rVV10 relaxation, perturbation theory with a field and Allen–Feldman sums in our DFT code (100 atoms): 1,006 s on 16 vCPUs (AMD EPYC)."]}